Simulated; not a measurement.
{"material": "P6₃/mmc Cr₂AlC(0001) on P-3m1 Sb₂Te(0001)", "family": "joints between two conductors", "design": {"substrate": "Sb2Te", "film": "Cr2AlC", "fit": 1}, "method": "One abrupt interface between two stoichiometric slabs in vacuum, at 0 K, with the film strained to the substrate. Each crystal was relaxed beforehand in r²SCAN+rVV10 in VASP. The learned potential PET-MAD ranked its faces and endings, and with D3 chose the arrangement, and but for a ferromagnet set the film's thinning and inner displacements and each slab's far face, which DFT holds as they are. r²SCAN+rVV10 in our DFT code (PAW, 480 eV, dipole correction) relaxed up to 6 Å on each side of the interface, and the same atoms of each slab alone, for up to three pairs of endings. The values are those of the pair with the highest work of separation less what its two cuts cost in the potential.", "check_against_measurements": {"summary": "The works were compared with published values for 30 pairs. The 6 pairs of solid elements, whose values rest on estimated surface energies, were 0.27 J/m² off (root mean square), but the 24 of a metal on a carbide, nitride or boride, mostly measured as liquid drops and then raised by 28% (the median by which the solid metals' calculated surface energies exceed their liquids' measured surface tensions), were 1.3 J/m² too high on average, and their differences hardly beat predicting none (1.15 against 1.26 J/m²). The work functions of 41 faces, nearly all of elements, were 0.31 eV off, and 0.11 eV too low on average. Works between other compounds, and the distance, are unchecked. About a fifth of the library was added after this comparison: most of its magnets, ordered alloys and semimetals, every crystal of over 24 atoms, and those with Pr, Nd or a noble gas.", "properties": {"work of separation": {"bar": "missed, with an error in a change of 1.18 J/m², against a bar of 0.45 and 1.44 for predicting no change", "least_change_taken_as_resolved": "1.45 J/m²"}, "contact potential": {"bar": "missed, with an error in a change of 0.41 eV, against a bar of 0.30 and 0.82 for predicting no change", "least_change_taken_as_resolved": "0.45 eV"}}}, "known_limit": "Where a line on other endings gives only their values, their warnings weren't printed. Such an ending may have a field, charge in its bands, next to no gap or rearranged atoms, as about half of those in a test of junctions did.", "warnings": ["Nothing tests whether the two crystals would react, or whether this interface could be grown. Other faces, endings or oxygen contents can give very different values."], "caution": "Some of these results are doubtful; see the notes after them.", "substrate": {"formula": "Sb2Te", "space_group": "P-3m1", "lattice_lengths_A": [4.316, 4.316, 17.768], "face": "(0001)", "cells_in_the_ending": 1, "outer_planes_before_relaxing": "Sb, Sb at 1.5 Å", "bare_work_function_eV": 4.34}, "film": {"formula": "Cr2AlC", "space_group": "P6_3/mmc", "lattice_lengths_A": [2.824, 2.824, 12.603], "face": "(0001)", "cells_in_the_ending": 1, "outer_planes_before_relaxing": "Cr, C at 1.1 Å, Cr at 2.1 Å", "bare_work_function_eV": 4.72}, "fit": "7 cells of Cr₂AlC(0001) on 3 of Sb₂Te(0001), with [1-540] along [1-100], in 48.4 Å² and 83 atoms; the film is strained by +0.0% and +0.0% in the plane and −0.2% along its normal", "values": {"work_of_separation_J_per_m2": 2.61, "shortest_distance_across_A": 2.53, "contact_potential_eV": 0.38}, "standard_errors": {}, "definitions": {"work_of_separation_J_per_m2": "The energy to part the interface into two relaxed slabs, with the film still strained.", "shortest_distance_across_A": "The shortest distance between an atom of the substrate and one of the film.", "contact_potential_eV": "The film's work function less the substrate's, on the bare faces that join."}, "search": ["the learned potential PET-MAD, with D3's dispersion, relaxed 64 placings of 4 pairs of endings, and has a work of separation of 2.01 J/m² for this one", "Sb₂Te ends, before relaxing and in one cell of its face, in Sb, Sb at 1.5 Å", "Cr₂AlC ends, before relaxing and in one cell of its face, in Cr, C at 1.1 Å, Cr at 2.1 Å"], "other_endings": ["in the same DFT with Sb₂Te ending in Te, Sb at 1.7 Å, which ranks 0.65 J/m² behind: contact potential +0.32 eV and work of separation 1.96 J/m²", "in the same DFT with Cr₂AlC ending in Al, Cr at 2.1 Å, which ranks 1.63 J/m² behind: contact potential +0.15 eV and work of separation 0.99 J/m²"], "bonding": "shortest distance across 2.53 Å (Cr–Sb, the film's atom first); contacts within 1.17 times their covalent radii and 0.7 Å of both atoms' shortest: Cr–Sb 22.7 per nm² at 2.53–3.19 Å", "structure": {"cell_A": [[0.0, 7.475, 0.0], [-6.474, -3.738, 0.0], [0.0, 0.0, 40.96]], "symbols": "Te Sb Te Sb Te Sb Sb Sb Sb Te Sb Te Sb Te Sb Sb Sb Sb Te Sb Te Sb Te Sb Sb Sb Sb Al Cr C Cr Al Cr C Cr Al Cr C Cr Al Cr C Cr Al Cr C Cr Al Cr C Cr Al Cr C Cr Al Cr C Cr Al Cr C Cr Al Cr C Cr Al Cr C Cr Al Cr C Cr Al Cr C Cr Al Cr C Cr", "substrate_atoms": 27, "positions_from_the_learned_potential_A": [[-4.32, 2.49, 6.52], [-2.15, 1.25, 8.2], [-4.32, 0.0, 10.16], [-4.32, 2.49, 12.08], [-2.16, 1.25, 13.77], [-4.32, 0.0, 16.32], [-4.27, 2.46, 17.88], [-2.15, 1.24, 19.93], [-4.42, -0.15, 21.57], [-6.47, -1.24, 6.52], [-4.31, -2.49, 8.2], [-6.47, -3.74, 10.16], [0.0, 2.49, 12.08], [-4.32, -2.49, 13.77], [0.0, 0.0, 16.32], [-0.05, 2.46, 17.88], [-4.32, -2.49, 19.78], [-6.27, 3.72, 21.56], [-2.16, -1.24, 6.52], [-6.47, 1.25, 8.2], [-2.16, 3.74, 10.16], [-2.16, 6.23, 12.08], [-6.47, 1.25, 13.77], [-2.16, 3.74, 16.32], [-2.16, -1.19, 17.87], [-6.47, 1.24, 20.0], [-2.24, 3.91, 21.58], [-5.8, -3.01, 34.44], [-0.87, 0.19, 32.27], [-0.56, 1.79, 31.21], [-5.8, -3.02, 30.13], [-0.86, 0.19, 28.03], [-5.78, -3.01, 25.93], [-0.55, 1.79, 24.86], [-0.85, 0.18, 23.86], [-1.18, 6.07, 34.44], [-2.72, 5.53, 32.27], [-2.41, -0.35, 31.21], [-1.17, 6.06, 30.13], [-2.72, 5.53, 28.03], [-1.18, 6.07, 25.94], [-2.42, -0.35, 24.86], [-2.71, 5.52, 23.79], [-4.88, 1.79, 34.44], [-6.41, 1.26, 32.27], [-6.11, 2.86, 31.21], [-4.87, 1.79, 30.13], [-6.42, 1.26, 28.03], [-4.87, 1.8, 25.94], [-6.1, 2.85, 24.87], [-6.41, 1.26, 23.76], [-3.03, 3.93, 34.44], [-4.57, 3.39, 32.27], [-4.26, 4.99, 31.21], [-3.02, 3.93, 30.13], [-4.57, 3.4, 28.03], [-3.03, 3.94, 25.93], [-4.26, 5.0, 24.81], [-4.58, 3.39, 23.78], [-0.25, 3.4, 34.44], [-1.79, 2.86, 32.27], [-1.48, 4.46, 31.21], [-0.25, 3.39, 30.13], [-1.79, 2.86, 28.03], [-0.25, 3.39, 25.94], [-1.48, 4.48, 24.87], [-1.79, 2.88, 23.86], [-3.95, -0.88, 34.44], [-5.49, -1.41, 32.27], [-5.18, 0.19, 31.21], [-3.95, -0.88, 30.13], [-5.49, -1.41, 28.03], [-3.95, -0.89, 25.93], [-5.2, 0.2, 24.87], [-5.49, -1.39, 23.79], [-2.1, 1.26, 34.44], [-3.64, 0.72, 32.27], [-3.33, 2.32, 31.21], [-2.1, 1.26, 30.13], [-3.64, 0.72, 28.03], [-2.1, 1.26, 25.94], [-3.34, 2.34, 24.86], [-3.66, 0.72, 23.85]], "relaxed_positions_A": [[-4.32, 2.49, 6.52], [-2.15, 1.25, 8.2], [-4.32, 0.0, 10.16], [-4.32, 2.49, 12.08], [-2.16, 1.25, 13.77], [-4.32, 0.0, 16.32], [-4.35, 2.49, 17.87], [-2.8, 0.96, 20.36], [-5.05, 0.36, 22.05], [-6.47, -1.24, 6.52], [-4.31, -2.49, 8.2], [-6.47, -3.74, 10.16], [0.0, 2.49, 12.08], [-4.32, -2.49, 13.77], [0.0, 0.0, 16.32], [-0.0, 2.49, 17.87], [-5.09, -2.81, 22.02], [-7.75, 3.0, 22.05], [-2.16, -1.24, 6.52], [-6.47, 1.25, 8.2], [-2.16, 3.74, 10.16], [-2.16, 6.23, 12.08], [-6.47, 1.25, 13.77], [-2.16, 3.74, 16.32], [-2.16, -1.24, 17.83], [-7.0, 1.03, 20.03], [-2.22, 3.23, 22.01], [-5.09, -2.82, 34.81], [-0.16, 0.38, 32.64], [0.15, 1.98, 31.58], [-5.09, -2.82, 30.5], [-0.15, 0.38, 28.42], [-5.08, -2.82, 26.33], [0.16, 1.98, 25.25], [-0.13, 0.37, 24.2], [-0.47, 6.26, 34.81], [-2.01, 5.72, 32.64], [-1.7, -0.15, 31.58], [-0.46, 6.25, 30.5], [-2.0, 5.73, 28.42], [-0.45, 6.26, 26.34], [-1.69, -0.15, 25.29], [-1.99, 5.75, 24.27], [-4.17, 1.99, 34.81], [-5.7, 1.45, 32.64], [-5.4, 3.05, 31.58], [-4.16, 1.98, 30.5], [-5.7, 1.45, 28.42], [-4.15, 2.0, 26.34], [-5.38, 3.06, 25.25], [-5.66, 1.44, 24.27], [-2.32, 4.12, 34.81], [-3.86, 3.58, 32.64], [-3.55, 5.19, 31.58], [-2.31, 4.12, 30.5], [-3.86, 3.59, 28.42], [-2.31, 4.13, 26.34], [-3.54, 5.19, 25.25], [-3.83, 3.61, 24.19], [0.46, 3.59, 34.81], [-1.08, 3.05, 32.64], [-0.77, 4.65, 31.58], [0.46, 3.58, 30.5], [-1.08, 3.05, 28.42], [0.47, 3.58, 26.35], [-0.76, 4.66, 25.26], [-1.09, 3.04, 24.26], [-3.24, -0.68, 34.81], [-4.78, -1.22, 32.64], [-4.47, 0.38, 31.58], [-3.24, -0.69, 30.5], [-4.78, -1.22, 28.42], [-3.25, -0.69, 26.34], [-4.46, 0.39, 25.29], [-4.79, -1.22, 24.2], [-1.39, 1.45, 34.81], [-2.93, 0.92, 32.64], [-2.62, 2.52, 31.58], [-1.39, 1.45, 30.5], [-2.93, 0.92, 28.42], [-1.37, 1.44, 26.34], [-2.61, 2.52, 25.28], [-2.92, 0.92, 24.22]], "largest_force_eV_per_A": 0.018}, "notes_on_the_results": {"warnings": ["The interface has rearranged, moving an atom of Sb in Sb₂Te by 2.0 Å. The work includes that, and another search could end elsewhere."]}, "run_times": ["structure search with the learned potential PET-MAD and D3 (83 atoms): 115 s on 16 vCPUs (AMD EPYC).", "r²SCAN+rVV10 relaxation of a slab in our DFT code, 8 runs (27 to 83 atoms): 37 to 1,035 s each on 16 vCPUs (AMD EPYC, Intel Xeon).", "r²SCAN+rVV10 single point of a slab in our DFT code, 7 runs (27 to 83 atoms): 43 to 209 s each on 16 vCPUs (AMD EPYC, Intel Xeon)."]}